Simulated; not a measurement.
{"formula": "Y5Si4", "space_group": "P2_1/c", "property": "electric field gradients and quadrupole couplings", "method": {"name": "r²SCAN", "program": "dft", "known_error": "In our tests on 74 crystals, none a known magnet or with a U, 83 quadrupole couplings lay typically 10% from the measured ones, but small ones can be far off, and in four salts with nearly degenerate d orbitals Fe's Mössbauer splittings were mostly 1.6 to 3 times too large."}, "notes": ["The gradients are for atoms at rest. Vzz is the tensor's principal value of largest size. A site's number counts its element's sites in the structure's order.", "The gradients are those of the magnetic state, whose order, uneven filling of the orbitals or slight distortion can give a site a gradient or an asymmetry that the structure's symmetry forbids. Where it makes a site's atoms differ, the largest is given.", "The remaining notes are on the crystal's structure and ground state.", "A crystal with this formula and space group has been made, but this one began from another, predicted structure, and needn't have the same arrangement of atoms."], "caution": "Some of these results are doubtful; see the notes after them.", "structure": {"cell": {"a": 7.628, "b": 7.688, "c": 7.472, "beta": 105.73}, "sites": [["Y", "2a", 0, 0, 0], ["Y", "4e", 0.2583, 0.181, 0.7451], ["Y", "4e", 0.2974, 0.6819, 0.9083], ["Si", "4e", 0.0094, 0.6199, 0.1225], ["Si", "4e", 0.4169, 0.026, 0.1166]], "relaxed_in": "r²SCAN", "starting_structure": "a calculated one from the Open Quantum Materials Database"}, "values": {"sites": {"Y1": {"Vzz_1e21_V_per_m2": -2.94, "asymmetry": 0.8}, "Y2": {"Vzz_1e21_V_per_m2": 2.62, "asymmetry": 0.59}, "Y3": {"Vzz_1e21_V_per_m2": 4.58, "asymmetry": 0.6}, "Si1": {"Vzz_1e21_V_per_m2": 3.05, "asymmetry": 0.69, "Vzz_axis": "at 12° to its shortest bond (to Si)"}, "Si2": {"Vzz_1e21_V_per_m2": 3.08, "asymmetry": 1.0}}}, "ground_state": {"method": "r²SCAN", "program": "dft", "energy_above_hull_meV_per_atom": 18, "magnetic_order": "ferromagnetic", "kind_of_order_is_decided_in_this_method": false}, "notes_on_the_results": {"notes": ["By Löwdin's projections, Si1's p orbital along the axis of Vzz holds 0.95 electrons, and the two across it 1.14 each on average; Si2's p orbital along the axis of Vzz holds 0.94 electrons, and the two across it 1.14 each on average. These counts move charge from anions to cations, so they compare only between sites with like neighbours, and to about 0.03 electron. In our tests such counts followed large changes of a gradient, but not always those of about 10%.", "At Y1, Y2 and Y3, a coarser mesh of k-points may change the gradient by up to a quarter, or by 0.04 × 10²¹ V/m² where it is small.", "Where the asymmetry is near 1, Vzz's sign and axis say little.", "The remaining notes are on the crystal's structure and ground state.", "Another structure of this formula, one from the Materials Project in space group P2_1/c too but with its atoms arranged differently, lies 6 meV per atom below the crystal.", "The magnetic order is undecided, since a rougher run with opposed spins, which are slight within the atomic spheres, ended near or below parallel spins and wasn't followed up. DFT often gives a metal weak moments that the real one lacks, so this one's may not be real."]}, "run_times": {"this_property": ["r²SCAN single point with electric field gradients, 2 runs (18 atoms, spin-polarised): 73 s (240 k-points) and 2.5 min (490 k-points) on 16 vCPUs (AMD EPYC).", "r²SCAN single point (18 atoms, 240 k-points, spin-polarised): 94 s on 16 vCPUs (AMD EPYC).", "Together these used 84 vCPU-minutes."]}}